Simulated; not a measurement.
{"formula": "La3RhC4", "space_group": "C2/m", "property": "electric field gradients and quadrupole couplings", "method": {"name": "r²SCAN", "program": "dft", "known_error": "In our tests on 74 crystals, 83 quadrupole couplings of various elements lay typically 10% from the measured ones, and within 25% four times in five, though small ones can be far off."}, "notes": ["The gradients are for atoms at rest. Vzz is the tensor's principal value of largest size. A coupling is the size of eQVzz/h, for the isotope's tabulated quadrupole moment Q (Stone, IAEA, INDC(NDS)-0833, 2021). A site's number counts its element's sites in the structure's order."], "caution": "Some of these results are doubtful; see the notes after them.", "values": {"sites": {"La1": {"Vzz_1e21_V_per_m2": 33.1, "asymmetry": 0.14, "Vzz_axis": "at 71° to its shortest bond (to C)", "isotope": "139La", "quadrupole_coupling_size_MHz": 165, "highest_NQR_line_MHz": 35.3}, "La2": {"Vzz_1e21_V_per_m2": 8.35, "asymmetry": 0.8, "Vzz_axis": "at 43° to its shortest bond (to C)", "isotope": "139La", "quadrupole_coupling_size_MHz": 41.6, "highest_NQR_line_MHz": 8.3}, "Rh": {"Vzz_1e21_V_per_m2": -19.8, "asymmetry": 0.24}, "C1": {"Vzz_1e21_V_per_m2": -4.22, "asymmetry": 0.13}, "C2": {"Vzz_1e21_V_per_m2": -4.22, "asymmetry": 0.02}}}, "structure": {"cell": {"a": 17.053, "b": 3.858, "c": 4.386, "beta": 98.29}, "sites": [["La", "2a", 0, 0, 0], ["La", "4i", 0.1761, 0, 0.7178], ["Rh", "2d", 0, 0.5, 0.5], ["C", "4i", 0.3291, 0, 0.7728], ["C", "4i", 0.3982, 0, 0.6698]], "relaxed_in": "r²SCAN", "starting_structure": "a calculated one from the Open Quantum Materials Database"}, "ground_state": {"method": "r²SCAN", "program": "dft", "energy_above_hull_meV_per_atom": 34, "magnetic_order": "none"}, "notes_on_the_results": {"notes": ["At Rh, C1 and C2, a coarser mesh of k-points may change the gradient by up to a quarter, or by 0.04 × 10²¹ V/m² where it is small.", "Where the asymmetry is near 1, Vzz's sign and axis say little."]}, "run_times": {"this_property": ["r²SCAN single point with electric field gradients, 2 runs (8 atoms): 16 s (1,620 k-points) and 28 s (2,880 k-points) on 16 vCPUs (AMD EPYC)."]}}